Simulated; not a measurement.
{"what": "The least recoil energy that knocks AlO off a surface, as in sputtering and in the ion step of plasma atomic layer etching", "surface": "bare Al(110), then modified (added O: 1 in the cell, or 1.1 per nm²)", "kick": "It's given to the group AlO, led by its Al, with ligands that it shared with its neighbours, along the outward normal. All its atoms get the same velocity, whereas a real collision usually hits one. Of a recoil of the Al alone, only 63% would be the motion of the group as a whole, so its threshold could be quite different.", "series": "Other records change the material, its ending, the modifier, its coverage, the kicked atoms or the angle.", "method": "Born–Oppenheimer molecular dynamics in plane-wave PAW DFT, with r²SCAN in VASP, a cutoff of 400 eV and no dipole correction. It has a shifted 2×2 mesh, Gaussian smearing of 0.2 eV, whose free energy it follows, and the PAW files Al and O.", "search": "The kicked atoms are given one common velocity, and the rest start still, at 0 K. Velocity Verlet moves them on VASP's forces, with no thermostat and a time step that keeps each move under about 0.1 Å. As bonds stretch, the electrons are solved again from spin-polarised starts, and a lower state is taken. A trial near the threshold then goes back to about where that state became the lower. The energy that it still gains is added to the outward motion of the kicked atoms and their ligands. A trial ends once the leading atom has turned back, or has come clear, with whatever it carries, by 2.5 Å more than the covalent radii's sum and at least 4 Å, or by 0.8 Å less once it's over the whole slab and pulled by under 0.2 eV/Å. One that does neither in 1.6 ps or 700 steps, or that nears the slab's next image, counts as not leaving. One that is clear counts as leaving if it has energy to spare. That is its kinetic energy along the normal, less the binding that remains and the numerical drift of the total energy, of which a hot molecule, or one with atoms that weren't kicked, is charged only its rise's share. The binding comes from the slab and the fragment calculated apart, each neutral and as it stands. Kicks are tried until one that takes it off and one that doesn't lie within 6%. That assumes that a stronger kick never does less, which can fail where the atom runs into others or can take them with it. Where that seemed likely, a weaker kick was tried too.", "limits": "This is one site and one direction, and counts only the first flight. What leaves is taken to be neutral, and the electrons stay in their lowest state that was found. Their total spin is free to change, which a real flight may be too quick for, and would then cost more. There are no vibrations, which would spread the threshold, and no spin–orbit coupling, which would lower it for a heavy open-shell atom. It isn't the ion energy at which sputtering begins, since an ion passes on only part of its energy, and that has to be turned outwards.", "check_against_measurements": "Three thresholds in r²SCAN were checked against electron-beam damage. A threshold's largest part is the energy to free an atom, which was checked by 24 elements' cohesive energies, without zero-point or spin–orbit terms. In r²SCAN those are a mean of 0.36 eV (6%) off, and the differences between elements 0.51 eV (25%), of which 94% have the right sign. The three thresholds meet the marks that were set beforehand, but those differences miss theirs, of 20%, so a comparison between elemental solids is rough. Al's own cohesive energy is 3.61 eV, 6.5% over the measured one (Kittel, 2005). Its bonds to other elements weren't checked.", "slab": "Al₆₄O, over 90 Å². The slab was cut from the bulk crystal, with 8 atomic layers. The lowest 3 are held at the bulk's places. The modified layer is the lowest, in r²SCAN+rVV10 in our DFT code, of those that learned potentials proposed after 6,136 trial structures. A plasma leaves a layer that is less ordered, and often thicker. Its lattice is r²SCAN+rVV10's, from our DFT code. Its free atoms were relaxed in r²SCAN in VASP, to a largest force of 0.03 eV/Å.", "threshold_in_r²SCAN": {"eV": 5.81, "between_eV": [5.787, 6.105], "found": "where the spare energy vanishes, by interpolation", "the_Al_leaves_just_above_it_as": "Al₂O"}, "the_kicked_atoms": {"about": "In r²SCAN, before the kick. Bonds are judged by distance, up to 1.25 times the covalent radii's sum, but none is counted between a compound's cations, and only one for an H on a non-metal. Bader's charges scatter by about 0.1 e between like atoms.", "kicked_mass_Da": 43.0, "depth_of_the_Al_under_the_highest_atom_Å": 0.43, "bonds_to_the_rest_Å": {"Al–Al": [2.71, 2.71, 2.74, 2.76, 2.77, 2.8], "O–Al": [1.82, 1.9]}, "bonds_within_the_group_Å": {"Al–O": [1.82]}, "Bader_charges_e": {"the_kicked_Al": 0.61, "the_whole_group": -1.16, "mean_of_the_atoms_that_hold_it": {"Al": 0.21}}}, "frozen_removal_energy": {"about": "The energy to take the kicked atoms far away with every atom frozen, theirs and the slab's, as single points on the r²SCAN structure. The slab and the free atoms are each neutral, and each the lowest that a few starting spins led to. The other methods start from r²SCAN's electronic states, and only rVV10 has long-range dispersion. Nothing relaxes, so it's more than a desorption energy.", "eV": {"r²SCAN": 5.88, "r²SCAN+rVV10": 6.12, "PBEsol": 5.93, "RPBE": 4.81}, "the_methods": "agree that it costs energy", "spread_eV": 1.3, "spread_%_of_r²SCAN's": 22.1, "moments_in_r²SCAN_μB": {"free AlO": 1, "the slab that is left": 0.05}}, "trials_in_r²SCAN": [{"kick_eV": 5.787, "outcome": "Al₂O comes clear, but would fall back", "after_fs": 225, "steps_calculated": 94, "highest_rise_of_the_group's_centre_Å": 4.45, "kinetic_energy_along_the_normal_eV": 0.17, "binding_that_remains_eV": 0.19, "spare_eV": -0.01, "drift_of_the_total_energy_%_of_the_kick": -0.1}, {"kick_eV": 6.105, "outcome": "Al₂O leaves", "after_fs": 213, "steps_calculated": 92, "highest_rise_of_the_group's_centre_Å": 4.58, "kinetic_energy_along_the_normal_eV": 0.31, "binding_that_remains_eV": 0.17, "spare_eV": 0.16, "drift_of_the_total_energy_%_of_the_kick": -0.5}, {"kick_eV": 7.485, "outcome": "Al₂O leaves", "after_fs": 167, "steps_calculated": 86, "highest_rise_of_the_group's_centre_Å": 4.95, "kinetic_energy_along_the_normal_eV": 1.12, "binding_that_remains_eV": 0.17, "spare_eV": 0.93, "drift_of_the_total_energy_%_of_the_kick": 0.2}, {"kick_eV": 8.539, "outcome": "Al₂O leaves", "after_fs": 153, "steps_calculated": 87, "highest_rise_of_the_group's_centre_Å": 5.15, "kinetic_energy_along_the_normal_eV": 1.72, "binding_that_remains_eV": 0.16, "spare_eV": 1.57, "drift_of_the_total_energy_%_of_the_kick": 0.0}], "the_slowest_flight_that_left": {"about": "In r²SCAN, after the kick of 6.105 eV. The rise, the kinetic energy and the pull are along the normal, for the centre of mass of the kicked atoms with any ligands that hung on them, less any that have broken away. Their moment is that within the PAW spheres, which hold only part of it.", "columns": ["fs", "rise_Å", "kinetic_energy_eV", "the_cell's_potential_energy_eV", "pull_back_eV_per_Å", "moment_μB"], "rows": [[9.97, 0.51, 5.28, 0.76, 2.54, 0.0], [20.9, 1.0, 3.95, 1.67, 2.6, 0.0], [34.32, 1.52, 2.72, 1.83, 2.15, 0.0], [50.14, 2.03, 2.41, 1.93, -2.37, 0.0], [64.28, 2.53, 2.65, 2.02, 2.14, 0.0], [80.74, 3.02, 1.37, 2.71, 2.62, 0.0], [103.42, 3.51, 1.19, 2.89, -1.4, 0.0], [127.47, 4.01, 0.55, 3.15, 1.45, 0.0], [186.27, 4.51, 0.09, 3.72, 0.04, 0.0]], "hardest_pull_eV_per_Å": 2.78, "at_a_rise_of_Å": 4.4, "as_Al₂O_comes_clear": {"angle_from_the_normal_deg": 39, "kinetic_energy_of_its_sideways_motion_eV": 0.21, "kinetic_energy_of_its_rotation_and_vibration_eV": 1.31, "kinetic_energy_of_the_slab_eV": 0.2, "largest_move_of_an_atom_of_the_slab_Å": 0.44}}, "tests_of_the_method": {"The frozen removal energy in r²SCAN on a shifted 3×4 mesh": {"eV": 5.98, "difference_eV": 0.09, "difference_%": 1.6}}, "structure": {"about": "In Å, with atoms counted from 0.", "cell": [[11.281, 0.0, 0.0], [0.0, 7.977, 0.0], [0.0, 0.0, 24.2]], "symbols": ["Al", "Al", "Al", "Al", "Al", "Al", "Al", "Al", "Al", "Al", "Al", "Al", "Al", "Al", "Al", "Al", "Al", "Al", "Al", "Al", "Al", "Al", "Al", "Al", "Al", "Al", "Al", "Al", "Al", "Al", "Al", "Al", "Al", "Al", "Al", "Al", "Al", "Al", "Al", "Al", "Al", "Al", "Al", "Al", "Al", "Al", "Al", "Al", "Al", "Al", "Al", "Al", "Al", "Al", "Al", "Al", "Al", "Al", "Al", "Al", "Al", "Al", "Al", "Al", "O"], "positions": [[1.41, 1.994, 2.0], [1.41, 5.983, 2.0], [4.23, 1.994, 2.0], [4.23, 5.983, 2.0], [7.051, 1.994, 2.0], [7.051, 5.983, 2.0], [9.871, 1.994, 2.0], [9.871, 5.983, 2.0], [2.82, 3.988, 3.41], [2.82, 0.0, 3.41], [5.64, 3.988, 3.41], [5.64, 0.0, 3.41], [8.461, 3.988, 3.41], [8.461, 0.0, 3.41], [0.0, 3.988, 3.41], [0.0, 0.0, 3.41], [4.23, 5.983, 4.82], [4.23, 1.994, 4.82], [7.051, 5.983, 4.82], [7.051, 1.994, 4.82], [9.871, 5.983, 4.82], [9.871, 1.994, 4.82], [1.41, 5.983, 4.82], [1.41, 1.994, 4.82], [5.648, -0.001, 6.234], [5.645, 3.987, 6.238], [8.454, -0.001, 6.234], [8.457, 3.987, 6.238], [-0.001, -0.001, 6.268], [0.003, 3.99, 6.244], [2.821, -0.001, 6.268], [2.817, 3.99, 6.244], [7.051, 1.979, 7.718], [7.051, 6.002, 7.729], [9.865, 1.983, 7.714], [9.865, 5.996, 7.73], [1.41, 1.98, 7.722], [1.41, 5.979, 7.757], [4.236, 1.983, 7.714], [4.236, 5.996, 7.729], [8.457, 3.998, 9.114], [8.457, 0.0, 9.14], [0.012, 3.994, 9.142], [0.0, -0.017, 9.164], [2.808, 3.994, 9.142], [2.821, -0.017, 9.164], [5.644, 3.998, 9.114], [5.644, 0.0, 9.14], [9.865, 5.988, 10.588], [9.855, 2.016, 10.569], [1.41, 5.99, 10.817], [1.41, 1.998, 10.582], [4.237, 5.988, 10.588], [4.247, 2.016, 10.569], [7.051, 6.007, 10.606], [7.051, 2.002, 10.608], [-0.109, 0.059, 11.903], [-0.034, 3.934, 11.905], [2.93, 0.059, 11.903], [2.855, 3.934, 11.905], [5.638, 0.012, 11.907], [5.651, 3.999, 11.884], [8.463, 0.012, 11.907], [8.45, 3.999, 11.884], [1.41, 7.134, 12.336]], "held_atoms": [0, 1, 2, 3, 4, 5, 6, 7, 8, 9, 10, 11, 12, 13, 14, 15, 16, 17, 18, 19, 20, 21, 22, 23], "kicked_atoms": [56, 64], "direction_of_the_kick": [0, 0, 1], "moves_of_over_0.2_Å_by_the_end_of_the_trial_at_6.105_eV": {"Al 49": [-0.07, -0.15, 0.16], "Al 51": [-0.1, -0.22, 0.37], "Al 56": [3.69, 0.43, 5.28], "Al 58": [-2.03, 0.58, 3.1], "O 64": [1.09, 1.01, 3.38]}}, "run_times": ["r²SCAN relaxation in VASP (65 atoms): 390 s on 32 vCPUs (AMD EPYC).", "single point in VASP (r²SCAN), 8 runs (62 to 65 atoms): 126 to 425 s each on 32 vCPUs (AMD EPYC, Intel Xeon).", "single points of a free atom or molecule in VASP, in several spin states (r²SCAN), 5 runs (2 to 3 atoms): 44 to 103 s each on 16 vCPUs (AMD EPYC, Intel Xeon).", "a leg of a r²SCAN trajectory in VASP, 5 runs (65 atoms): 681 to 4,583 s each on 32 vCPUs (AMD EPYC, Intel Xeon).", "single points in VASP (r²SCAN, r²SCAN+rVV10, PBEsol, RPBE), 2 runs (63 to 65 atoms): 120 to 209 s each on 32 vCPUs (AMD EPYC).", "single points of a free atom or molecule in VASP, in several spin states (r²SCAN, r²SCAN+rVV10, PBEsol, RPBE) (2 atoms): 46 s on 16 vCPUs (AMD EPYC).", "r²SCAN single point in VASP, with Bader's charges by critic2 (65 atoms): 160 s on 32 vCPUs (Intel Xeon)."]}